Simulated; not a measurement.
{"material": "rutile TiO₂ with 1 Sn for Ti in 8 formula units, as a (110) film clamped to the lattice of RuO₂", "wanted": "its permittivity, soft modes and gap, as a capacitor's dielectric", "series": ["rutile TiO₂ with 1 M for Ti in 8 formula units, as a (110) film clamped to the lattice of RuO₂: M changes", "rutile TiO₂ with 1 Sn for Ti in 8 formula units, as a (hkl) film clamped to the lattice of RuO₂: the film's plane changes", "rutile TiO₂ with 1 Sn for Ti in 8 formula units, as a (110) film clamped to the lattice of an electrode: the electrode changes"], "method": "Plane-wave PAW DFT in VASP 6.6.1 (a patched build, r10), at 0 K and without spin, in a neutral periodic cell, Ti₇SnO₁₆. It has a cutoff of 600 eV, mostly the GW potentials, a correction for Pulay stress, and 16 k-points, moved a quarter of a step off Γ. The learned potential PET-MAD searched for distortions from 33 shaken starts, and PBEsol relaxed its lowest 2 minima and went on from the lowest. Each functional relaxed the atoms and the lattice itself, and went on downhill wherever a vibration at Γ was unstable, alone or with a strain, whose stiffness was taken from the learned potential. So only distortions with this cell's period were tried. The film is a bulk cell with no surfaces, which can stretch and shear out of its plane. Its strain is counted from the stress-free cell's lattice in the same functional, with the shear that its dopants' order gives it, and is positive in tension. The electrode gives only its lattice, which is relaxed in that functional without spin. The misfit is between the two crystals' lattices, each averaged to its ideal phase's symmetry. Force constants are by central differences: along all 69 directions in PBEsol, and along the soft and polar ones (12 in r²SCAN+rVV10 and 14 in the LDA) in the others, with PBEsol's between the rest. Optical permittivities and Born charges are by perturbation theory, which VASP doesn't have for meta-GGAs. So each permittivity that is labelled r²SCAN+rVV10 has that functional's structure and forces, but PBEsol's optical part and Born charges on that structure. For fields of 1 MV/cm, the atoms are relaxed at fixed strain under the field's forces on their zero-field Born charges, with the symmetry that the field leaves. Gaps are on a finer mesh through Γ. A hybrid's is for the r²SCAN+rVV10 structure, as PBEsol's gap there plus the hybrid's change from it on a coarse mesh. The dielectric-dependent hybrid is PBE0 with its share of exact exchange set to 1 over PBEsol's mean optical permittivity there.", "definitions": "Permittivities are relative and at fixed strain, for one domain with classical ions at 0 K, and have no part from moving walls, hopping defects or carriers. a, b and c are the conventional axes of the ideal rutile structure, as this cell deforms them. Where it shears them, values along a, b and c are along the three perpendicular directions that lie nearest to them. A mean is a third of the trace. A numerical range is for every force constant being 0.1 eV/Å² stiffer or softer, and a permittivity is given as over a value where a direction that carries a dipole is too flat to resolve. The permittivity between two fields is the change in electric displacement over the change in field, each applied to the relaxed cell. An axis's soft mode is the lowest transverse vibration that gives at least a tenth of the ions' permittivity along it, or else the one that gives most. Where several give about a tenth, a slight change in the forces can change which that is. Even with no strain, a film's plane can split equal vibrations, and so their share. A negative frequency is an imaginary one. A polar distortion is one that allows a polarisation which the ions on their ideal sites wouldn't, and may be only a dopant's off-centring. Shifts are from the nearest ideal sites, less the anions' mean shift. Their polarisation has no part from the electrons, and includes that of the atoms that move around a dopant or vacancy, which isn't ferroelectricity. Space groups hold within 0.012 Å, and coordinations are Hoppe's effective ones. A cell's framework is the bonds of the cations on Ti's sites, up to 1.3 times each one's mean length. The cell counts as its phase while it keeps most of the ideal framework's bonds, gains few others, and keeps roughly its shape, so it may be tilted, distorted, or rebuilt around a dopant.", "known_errors": ["Against measurements, where the first method is judged by marks that were set beforehand. In these checks alone, a cell with any polar distortion counts as having a 1/ε of 0, since none of the measured crystals is ferroelectric.", "1/ε of rutile, anatase, SnO₂ and GeO₂ at room temperature, in r²SCAN+rVV10, PBEsol and the LDA: 7 values are off by a mean 27%, 31% and 21%, or with signs −23%, −31% and −19% (mark 20%). That misses.", "1/ε of rutile, titanates and BaZrO₃ under 50 K, in r²SCAN+rVV10, PBEsol and the LDA: 6 values are off by a mean 32%, 49% and 31%, or with signs −27%, −49% and −2.7% (mark 20%). That misses.", "1/ε between undoped oxides or their axes, in r²SCAN+rVV10, PBEsol and the LDA: 20 changes are off by 23%, 24% and 26% of their mean size (mark 50%); the sign is right in 20, 20 and 20 of 20 (mark 80%). That passes. Scored again afterwards, with each polar cell's own permittivity: 20 changes are off by 24%, 26% and 26% of their mean size; the sign is right in 20, 19 and 20 of 20.", "1/ε with doping or alloying, in rutile, perovskites and MgO, where Al in rutile has only a sign, in r²SCAN+rVV10, PBEsol and the LDA: 7 changes are off by 132%, 122% and 136% of their mean size (mark 50%); the sign is right in 8, 5 and 7 of 10 (mark 80%). That misses. Scored again afterwards, with each polar cell's own permittivity: 7 changes are off by 62%, 72% and 63% of their mean size; the sign is right in 8, 6 and 7 of 10.", "Anatase's soft mode under strain, with no measurement on strained rutile, in r²SCAN+rVV10, PBEsol and the LDA: 3 changes are off by 113%, 121% and 62% of their mean size (mark 50%); the sign is right in 3, 3 and 3 of 3 (mark 100%). That misses.", "SrTiO₃'s permittivity between ±1 MV/cm at room temperature, from a fit that is probably extrapolated, and which of two directions in rutile a field lowers more, in r²SCAN+rVV10, PBEsol and the LDA: 1 value is off by 39%, 54% and 17%, or with signs 39%, 54% and 17% (mark 30%); the sign is right in 1, 1 and 1 of 1 (mark 100%). That misses.", "Undoped oxides' soft modes at room temperature, in r²SCAN+rVV10, PBEsol and the LDA: 11 values are off by a mean 17%, 27% and 15%, or with signs −14%, −27% and −9% (mark 15%). That misses.", "Lattice constants from rutile to RuO₂, IrO₂ and SnO₂, in r²SCAN+rVV10, PBEsol and the LDA: 6 changes are off by 10%, 17% and 16% of their mean size (mark 20%); the sign is right in 6, 6 and 6 of 6 (mark 100%). That passes.", "Undoped oxides' lattice constants at room temperature, in r²SCAN+rVV10, PBEsol and the LDA: 12 values are off by a mean 0.2%, 0.3% and 1.2%, or with signs −0.2%, −0.3% and −1.2% (mark 0.5%). That passes.", "Undoped oxides' optical permittivity, which for the first method is PBEsol's on its structure, in r²SCAN+rVV10, PBEsol and the LDA: 7 values are off by a mean 15%, 16% and 15%, or with signs 15%, 16% and 15% (mark 10%). That misses.", "Undoped oxides' gaps, mostly optical ones, in HSE06, the dielectric-dependent hybrid, r²SCAN+rVV10, PBEsol and the LDA: 18 values are off by a mean 8%, 6%, 29%, 42% and 40%, or with signs −2.6%, 3.0%, −29%, −42% and −40% (mark 10%); 11 changes are off by 38%, 20%, 38%, 48% and 43% of their mean size (mark 50%); the sign is right in 10, 11, 10, 9 and 10 of 11 (mark 80%). That passes.", "Undoped rutile TiO₂ is much too soft here. Its permittivity in r²SCAN+rVV10 is about 270 along a and 440 along c, against a measured 90 and 167 at room temperature, and 115 and 251 at 4 K (Samara and Peercy). So it probably turns polar too readily with strain or dopants. In PBEsol even the stress-free crystal distorts, by its vibration at (½, ½, ¼), which the real one doesn't.", "A ferroelectric cell's permittivity is that of one frozen domain. So a dopant or strain that makes it more polar can lower it here, and yet raise it at room temperature, by bringing the Curie point nearer. No such permittivity has a check against measurements.", "A finer k-mesh moved a soft mode's force constant by up to 0.1 eV/Å² in rutile, anatase and SrTiO₃, which is about 3% of a permittivity of 100, and 30% of one of 1,000. Equivalent axes can differ by as much. Four cases were repeated whole on finer meshes, which moved their gaps by under 1%.", "In the first 63 repeats in Quantum ESPRESSO, with other potentials, PBEsol's 1/ε differed by a median 3%. Soft crystals differed more: KTaO₃'s permittivity was about 330 here and 2,500 there, and BaO's 109 and 75.", "A doped cell is one arrangement, and not an average over them. So the arrangement, and the cell's shape, can decide the sign of a change, and of a trend with the share.", "The learned potential slightly favours polar forms. Of the first 135 cells that were searched again from another seed, two ended lower, by 1 and 4 meV per formula unit. "], "doubts": ["Some of these results are doubtful; see the notes after them."], "principal_static_permittivities": {"PBEsol": [169, 730, 1060], "LDA": [175, 182, 369]}, "its_share_of_the_ions'_permittivity": {"PBEsol": [0.53, 0.53, 0.66], "LDA": [0.34, 0.34, 0.15]}, "the_cell's_lowest_and_highest_optical_vibration_per_cm": {"PBEsol": [29, 805]}, "gap_eV": {"PBEsol": 1.96, "LDA": 1.96, "HSE06": 3.59, "dielectric-dependent hybrid": 3.25}, "dielectric-dependent_hybrid's_share_of_exact_exchange": 0.136, "space_group": {"r²SCAN+rVV10": "C2/m", "PBEsol": "Cm, with a polar distortion", "LDA": "C2/m"}, "a_b_c_A": {"PBEsol": [4.528, 4.528, 3.094], "LDA": [4.479, 4.479, 3.077]}, "angles_deg": {"PBEsol": [90.0, 90.0, 88.7], "LDA": [90.0, 90.0, 88.8]}, "volume_per_formula_unit_A3": {"PBEsol": 31.7, "LDA": 30.86}, "polarisation_of_the_ions'_shifts_by_formal_charges_uC_per_cm2": {"PBEsol": 2.9, "LDA": 0.0}, "as_a_film": {"electrode's_a_c_A": {"PBEsol": [4.466, 3.094], "LDA": [4.43, 3.077]}, "strain_of_a_c_that_sets_the_plane_percent": {"PBEsol": [-3.39, 4.03], "LDA": [-3.22, 4.21]}, "energy_over_the_stress-free_cell_meV_per_formula_unit": {"PBEsol": 64.5, "LDA": 73.7}}, "changes": {"from": "rutile TiO₂ with 1 Sn for Ti in 8 formula units, as a (110) film at 0% biaxial strain", "the gap, in eV": {"PBEsol": 0.04, "LDA": 0.09, "HSE06": 0.06, "dielectric-dependent hybrid": 0.04, "methods_agree_on_the_sign": "yes"}}, "notes_on_the_results": {"doubts": ["In r²SCAN+rVV10, PBEsol and the LDA a vibration that carries a dipole is so soft that the static permittivity normal to the film is uncertain by more than 20%.", "The cell has a polar distortion in PBEsol but not in r²SCAN+rVV10 and the LDA, so their static permittivities lie on opposite sides of a polar instability.", "In PBEsol a field of 1 MV/cm seems to switch the cell to another polarisation or form, which may even lie slightly lower, so the permittivity between the fields includes that jump, and may not be reversible.", "In PBEsol the cell is polar, so its permittivity may be a frozen ferroelectric's, and far from that at room temperature."]}, "run_times": ["a search with the learned potential PET-MAD, 3 runs (12 to 24 atoms): 31 to 127 s each on 16 vCPUs (AMD EPYC).", "PBEsol relaxation in VASP, 6 runs (12 to 24 atoms): 276 to 571 s each on 16 vCPUs (AMD EPYC, Intel Xeon).", "PBEsol forces on displaced atoms in VASP, 12 runs (24 atoms): 805 to 1,558 s each on 16 vCPUs (AMD EPYC, Intel Xeon).", "r²SCAN+rVV10 relaxation in VASP, 4 runs (12 to 24 atoms): 988 to 1,399 s each on 16 vCPUs (AMD EPYC, Intel Xeon).", "PBEsol permittivity and Born charges by perturbation theory in VASP, 3 runs (24 atoms): 1,473 to 1,685 s each on 16 vCPUs (AMD EPYC, Intel Xeon).", "r²SCAN+rVV10 forces on displaced atoms in VASP, 9 runs (24 atoms): 677 to 1,160 s each on 16 vCPUs (AMD EPYC, Intel Xeon).", "r²SCAN+rVV10 relaxation under constant forces in VASP, 5 runs (24 atoms): 940 to 1,958 s each on 16 vCPUs (AMD EPYC).", "r²SCAN+rVV10 levels on a fine mesh in VASP (24 atoms): 665 s on 16 vCPUs (AMD EPYC).", "PBEsol relaxation under constant forces in VASP, 2 runs (24 atoms): 459 to 784 s each on 16 vCPUs (AMD EPYC, Intel Xeon).", "PBEsol levels on a fine mesh in VASP, 3 runs (24 atoms): 222 to 335 s each on 16 vCPUs (AMD EPYC).", "LDA relaxation in VASP, 3 runs (12 to 24 atoms): 361 to 507 s each on 16 vCPUs (AMD EPYC, Intel Xeon).", "LDA forces on displaced atoms in VASP, 5 runs (24 atoms): 276 to 1,683 s each on 16 vCPUs (AMD EPYC, Intel Xeon).", "LDA permittivity and Born charges by perturbation theory in VASP (24 atoms): 1,297 s on 16 vCPUs (AMD EPYC).", "LDA relaxation under constant forces in VASP, 2 runs (24 atoms): 221 to 1,239 s each on 16 vCPUs (AMD EPYC).", "LDA levels on a fine mesh in VASP (24 atoms): 171 s on 16 vCPUs (Intel Xeon).", "HSE06 single point in VASP, 2 runs (24 atoms): 748 to 847 s each on 32 vCPUs (AMD EPYC, Intel Xeon).", "dielectric-dependent hybrid single point in VASP (24 atoms): 472 s on 32 vCPUs (AMD EPYC)."]}